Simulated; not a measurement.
{"fragment": "SiH3", "formula": "SiH3", "covered_by": "F*, 24 in the cell, or 15.7 a nm²", "face": "TaSi₂(10-12)", "about": "Part of a network of reactions for the thermal atomic layer deposition of TaSi2 on itself. The slab was cut from the crystal at rev-vdW-DF2's lattice (a = 4.800, c = 6.586 Å), and is 7.6 Å thick, with its lowest 52% of atoms held and Si outermost. In rev-vdW-DF2 it had the lowest surface energy of 24 endings of 6 low-index faces that aren't polar, each in its smallest cell, at chemical potentials midway between those of the film's equilibria with its two neighbouring solids. In rev-vdW-DF2's tests of this slab with Cl, CO and an adatom, a finer k-mesh than the energies' moved an energy of adsorption by up to 0.009 eV (0.6%), a wider cell (where the site was the same) by 0.01 eV (0.7%), and more held layers by 0.06 eV (3.8%), where the percentages are of those energies' mean size.", "method": "Plane-wave PAW DFT in our DFT code. rev-vdW-DF2 made the structures and vibrations, from starts that learned potentials proposed, and r²SCAN+rVV10, optB88-vdW and RPBE are single points on those structures. optB88-vdW is close kin to rev-vdW-DF2, so their agreement shows little. RPBE has no dispersion, so it binds large fragments too weakly, to the slab and to each other. A star marks what is adsorbed. Energies are electronic, with no zero-point energy unless they say so. PET-MAD ran with D3 dispersion. The slab is Ta27Si60, with its lowest 45 atoms held, in a cell of 1.53 nm² by 22.5 Å, with a dipole correction. Its k-mesh is 2×2 shifted for structures and 3×3 shifted for energies, which are extrapolated from a Gaussian smearing of 0.2 eV. Each energy had a search for lower electronic states. rev-vdW-DF2's also tested for a magnet, and the other methods have spin only where it found one. In a bond or a structure the slab's atoms are marked (s) and the layer's (l), and z is from the slab's highest atom under the layer alone. Atoms count as bonded within 1.22 times the sum of their covalent radii plus 0.1 Å, and hollows of different stacking aren't told apart. Wavenumbers are with the slab held still, so by the reduced mass the stretch of a bond to one of its atoms is too low, by up to about half where that atom is much the lighter. The layer is held still too, so the stretch of a heavy atom's bond to one of its light atoms can be several times too low. The layer's copies are spectators, and whatever the equation names is added to them. Every structure has that same count, which stay whole on the slab but are arranged anew, and its energy is taken against the layer alone, as its own search arranged it, which needn't be the lowest way. What is added can squeeze the spectators into the rest of a small cell, which can cost more than on a wide face at this coverage. Only a metal atom that is added, bare or in a complex, may bond to spectators, and not if one of its ligands is their like. Any other bond to one counts as another species, and so as another step. Whether such a layer would form, or last at a process's temperature, isn't tested here.", "the_layer_alone_in_rev-vdW-DF2": {"copies_by_their_bonds": {"F to 1 Si": 12, "F to 1 Si and 1 Ta": 11, "F to 2 Si": 1}, "it_rebuilds_the_face": "It moves atoms of the slab by up to about 1.8 Å."}, "known_errors": ["Against 9 binding energies of H, O and small molecules on Ru, Rh and Ir, derived from measurements, the mean absolute error was 0.33 eV (29% of the mean size) in rev-vdW-DF2, 0.49 (43%) in r²SCAN+rVV10, 0.33 (29%) in optB88-vdW and 0.29 (25%) in RPBE. In rev-vdW-DF2, all of them were too strong. RPBE's error is mostly that of NH₃ and two alkanes, which it binds too weakly or not at all. In rev-vdW-DF2, 7 differences between them of over 0.2 eV (0.61 on average) were 25% off, and 100% had the right sign. So rev-vdW-DF2 missed our pass mark (0.2 eV and 25%, with differences under 50% off and 85% right in sign). Trends between faces are barely tested. No measured case had a halogen, a precursor or a large ligand, or was on Mo or a compound.", "That check is of clean faces. Among spectators only two values were checked, water's binding among O on Ru and CO's barrier to burning among O on Rh (with 0.44 of a layer, against the measured 0.5), and the mean absolute error was 0.18 eV (20% of the mean size) in rev-vdW-DF2, 0.33 (37%) in r²SCAN+rVV10, 0.18 (21%) in optB88-vdW and 0.27 (30%) in RPBE. These are too few for a pass.", "A lower arrangement may exist. A fragment that is no step's reactant has seldom had such a start.", "Of 161 random states and tops on covered faces, a search twice as long from another seed found one lower by over 0.1 eV for 29 (18%), by 1.12 eV at most, and only a higher one for 25. It found one for 1 of the 2 that had none.", "In 14 random cases with no spin in the narrower cells, VASP's r²SCAN+rVV10 gave the saddles' heights over their two ends within 0.008 eV of this program's on average (1.0% of their mean size), and 0.04 eV at worst."], "search": "The learned potential PET-MAD relaxed 118 starts, and then 160 changes to the lowest. Some were set aside, as one of the slab's atoms left its site (19 starts); a spectator rose out of contact with the slab (17 starts); it broke up (10 starts); it bonded to a spectator (10 starts). Another learned potential relaxed the lowest again. DFT relaxed 4 of the proposed structures.", "reaction": "SiH4(g) → SiH3* + 0.5 H2(g)", "its_energy_eV": {"covered": {"r²SCAN+rVV10": -0.44, "optB88-vdW": -0.43, "RPBE": 0.21, "signs": "differ, but only by RPBE's"}, "clean": {"rev-vdW-DF2": -0.89, "r²SCAN+rVV10": -0.98, "optB88-vdW": -0.83, "RPBE": -0.37}}, "rise_from_the_clean_face_eV": {"r²SCAN+rVV10": 0.54, "optB88-vdW": 0.4, "RPBE": 0.58, "signs": "agree"}, "in_rev-vdW-DF2": {"bonded": "Si to 1 Si", "bonded_on_the_clean_face": "Si to 1 Si and 1 Ta; H to 1 Ta", "bonds_to_the_slab_Å": {"Si1–Si(s)": [2.4]}, "own_bonds_Å": {"Si1–H2": 1.49, "Si1–H3": 1.49, "Si1–H4": 1.49}, "bader_charge_e": 0.3, "bader_charges_e": {"Si1": 2.13, "H2": -0.61, "H3": -0.61, "H4": -0.62}, "work_function_eV": {"the_layer_alone": 6.33, "with_it": 6.15}, "wavenumbers_cm-1": "91 102 247 257 469 499 806 894 924 2156 2191 2213", "to_the_nearest_spectators_Å": ["H2–F(l) 2.65", "H2–F(l) 2.84", "Si1–F(l) 3.09"], "structure_Å": "Si1 0.00 0.00 0.59; H2 0.08 1.48 0.64; H3 1.15 -0.61 1.31; H4 -1.31 -0.50 1.09; Si(s) 0.14 -0.56 -1.74; F(l) 0.00 3.15 -1.42; F(l) 2.40 2.96 -0.07; F(l) 0.34 -3.05 0.94"}, "notes_on_the_results": {"doubts": ["SiH3*, with the layer, moves an atom of the slab by about 1.81 Å, so it doesn't simply lie on the face as that was cut."]}, "run_times": ["a search for a fragment's layers with the learned potential PET-MAD (123 atoms): 4,101 s on 16 vCPUs (AMD EPYC).", "anneals by molecular dynamics, and relaxations with a learned potential, and not DFT (111 atoms): 147 s on one shared H100.", "relaxations with a learned potential, and not DFT, 2 runs (111 to 115 atoms): 2 s each on one shared H100.", "rev-vdW-DF2 relaxation of a slab in our DFT code, 9 runs (111 to 115 atoms): 88 to 428 s each on 16 vCPUs (AMD EPYC, Intel Xeon).", "rev-vdW-DF2 single point on a slab in our DFT code, with a search for lower electronic states, 5 runs (111 to 115 atoms): 26 to 382 s each on 16 vCPUs (AMD EPYC).", "a search for a fragment's poses with the learned potential PET-MAD (91 atoms): 136 s on 16 vCPUs (AMD EPYC).", "a search for a fragment's poses among spectators with the learned potential PET-MAD (115 atoms): 1,445 s on 16 vCPUs (AMD EPYC).", "r²SCAN+rVV10 single point on a slab in our DFT code, with a search for lower electronic states, 3 runs (111 to 115 atoms): 197 to 248 s each on 16 vCPUs (AMD EPYC, Intel Xeon).", "optB88-vdW single point on a slab in our DFT code, with a search for lower electronic states, 3 runs (111 to 115 atoms): 57 to 78 s each on 16 vCPUs (AMD EPYC).", "RPBE single point on a slab in our DFT code, with a search for lower electronic states, 3 runs (111 to 115 atoms): 51 to 69 s each on 16 vCPUs (AMD EPYC).", "rev-vdW-DF2 force constants of an adsorbate by finite differences in our DFT code (115 atoms): 503 s on 16 vCPUs (AMD EPYC)."]}